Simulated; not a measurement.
{"property": "migration barrier of a dopant or an impurity", "host": "GaP", "host_structure": "zinc-blende", "guest": "Si", "defect": "interstitial Si", "charge": 0, "unpaired_electrons": 0, "choice_of_charge": "A rough first look in r²SCAN tried the charges +4, +2 and 0. This one was taken as the lowest of those over part of the gap. It needn't be the stable one at a given Fermi level.", "definition": "The highest point of the lowest path that was found on which the guest can travel without end in at least one direction, counted from the defect's lowest form (a form is a relaxed local minimum), at a fixed charge and spin. As for diffusion in equilibrium, the path needn't pass through that form, though a guest that starts there has to get out of it first. The guest may take a host atom's site while that atom stays beside it (within 3.3 Å for the lowest form, unless the path has a lower one, and about 4.7 Å on the way, or 0.3 Å more in the larger cell). It leaves out the energy to form the defect, and any trapping at others.", "method": "Plane-wave PAW DFT in our DFT code, on the host's r²SCAN lattice, with the supercell fixed and all atoms free. Forms were relaxed from many starts and joined by climbing-image elastic bands, in r²SCAN at 420 eV, in 64 sites with 2×2×2 k-points. The search then went on from its low forms and hops in 216 sites with one mean-value k-point. In all it took 162 relaxations and 133 bands in r²SCAN. r²SCAN's barrier is from single points on the deciding structures, at 520 eV with 2×2×2 k-points. HSE06's adds to each of those the change from r²SCAN to HSE06 in the 64-site cell, where both relaxed the forms and the bands. HSE06 had no search of its own. The barrier has no spin polarisation. Single points at 420 eV, with the searches' k-points, then tested the lowest form and the highest saddle against r²SCAN's triplet and, if that lay under 2.5 eV above, against a start with opposite spins. Warnings about magnetism can come from those. There is no zero-point, thermal, spin–orbit or added dispersion term.", "known_errors": "Against measured barriers of interstitials, r²SCAN missed 13 in covalent semiconductors, mostly silicon, by 0.11 eV on average (at worst 0.75 too low); 5 of H, Li and He in TiO₂, SnO₂ and In₂O₃ by 0.42 eV on average (at worst 1.15 too low); and 10 loosely measured ones, most in nitrides, by 0.43 eV on average (at worst 1.15 too low). HSE06 did about as well. None was of a halogen or in HfO₂, ZrO₂ or Al₂O₃, and a measured barrier can include trapping or be along a harder direction. The search can miss a lower form or path. A second one, with other random starts and twice the effort, moved 3 of 97 barriers by over 0.1 eV. VASP, on the same structures, came within 0.02 eV of 18 r²SCAN barriers of closed-shell defects in hosts with a gap, on average, and 0.11 at worst.", "migration_barrier_eV": {"r2SCAN": 0.9, "HSE06": 0.92}, "r2SCAN_barrier_is_for_travel": "in all three dimensions", "directions": {"about": "These are r²SCAN's as relaxed, and those by extent count from form A. Directions and planes are in the conventional cell, and stand for their equivalents, which together may span more dimensions than one path does. All but the lowest had a lighter search, and so are upper bounds.", "r2SCAN_barriers_by_extent_of_travel_eV": {"in all three dimensions": 0.88}, "if_it_never_rests_on_a_host_site": {"r2SCAN_barrier_eV": 0.52, "from_a_form_whose_r2SCAN_energy_is_eV": 0.37, "which_is": "Si between the sites. Nearest to the guest are 1 Ga at 2.24 Å, 2 P at 2.26 Å and 1 Ga at 2.66 Å."}}, "path": {"about": "Structures and energies here are r²SCAN's as relaxed, before the final single points, and energies count from form A. A letter stands for all of a form's copies by symmetry, and a hop may be taken either way. Up to five of the lowest forms are listed, with those on the path. Other atoms than those named may lie well off their sites.", "forms": {"A": {"r2SCAN_energy_eV": 0.0, "is": "Si on a site of P, with a displaced P atom 2.3 Å from it. Nearest to the guest are 1 P at 2.27 Å and 3 Ga at 2.34 to 2.44 Å."}, "B": {"r2SCAN_energy_eV": 0.32, "is": "Si on a site of P, with a displaced P atom 2.2 Å from it. Nearest to the guest are 1 P at 2.20 Å, 2 Ga at 2.34 to 2.39 Å and 2 Ga at 2.61 to 2.63 Å."}, "C": {"r2SCAN_energy_eV": 0.37, "is": "Si between the sites. Nearest to the guest are 1 Ga at 2.24 Å, 2 P at 2.26 Å and 1 Ga at 2.66 Å."}, "D": {"r2SCAN_energy_eV": 0.41, "is": "Si on a site of P, with a displaced P atom 2.4 Å from it. Nearest to the guest are 1 P at 2.36 Å and 4 Ga at 2.37 to 2.56 Å."}, "E": {"r2SCAN_energy_eV": 0.45, "is": "Si 0.8 Å from a site of Ga, with a displaced P atom 2.1 Å from it, and a host atom on another element's site. Nearest to the guest are 3 P at 2.14 to 2.25 Å and 1 Ga at 2.50 Å."}, "F": {"r2SCAN_energy_eV": 0.68, "is": "Si between the sites. Nearest to the guest are 1 P at 2.20 Å, 1 Ga at 2.33 Å, 1 P at 2.62 Å and 1 Ga at 2.70 Å."}}, "hops": [{"hop": 1, "between": ["A", "F"], "largest_moves": "P by 1.7 Å and Si by 1.6 Å", "r2SCAN_energies_along_it_eV": [0.0, 0.24, 0.38, 0.47, 0.73, 0.68, 0.72]}, {"hop": 2, "between": ["C", "A"], "largest_moves": "P by 2.2 Å and Si by 2.2 Å", "r2SCAN_energies_along_it_eV": [0.38, 0.6, 0.75, 0.56, 0.39, 0.36, 0.18, 0.0]}, {"hop": 3, "between": ["C", "C"], "largest_moves": "Si by 1.4 Å", "r2SCAN_energies_along_it_eV": [0.38, 0.53, 0.88, 0.88, 0.59, 0.38], "is_the_highest": true}, {"hop": 4, "between": ["A", "A"], "largest_moves": "P by 1.6 Å", "r2SCAN_energies_along_it_eV": [0.0, 0.18, 0.36, 0.29, 0.1, 0.0]}], "a_sequence_of_hops_that_repeats": [1, 1, 2, 3, 2, 4], "at_the_highest_saddle": "Nearest to the guest are 3 P at 2.23 to 2.40 Å and 4 Ga at 2.47 to 2.76 Å.", "in_HSE06": "Its value is from another path than this one, which comes close in r²SCAN."}, "r2SCAN_as_relaxed_by_sites_in_the_supercell_eV": {"64": 0.8, "216": 0.88, "64, for the larger cell's form and saddle": 0.8}, "structures": {"about": "The cells are the host's r²SCAN ones. The atoms are those within 4.5 Å of the guest, in Å from it, as r²SCAN relaxed them. The saddle needn't lie beside the lowest form.", "space_group": "F-43m (216)", "conventional_cell_ang": [[5.451, 0.0, 0.0], [0.0, 5.451, 0.0], [0.0, 0.0, 5.451]], "supercell_ang": [[0.0, -16.353, 0.0], [-16.353, 0.0, 0.0], [0.0, 0.0, -16.353]], "lowest_form": ["Si 0.00 0.00 0.00", "P -0.32 0.89 -2.07", "Ga 1.25 1.38 1.43", "Ga 1.30 -1.50 -1.32", "Ga -1.62 -1.31 1.27", "Ga -2.35 1.14 -1.24", "P 2.63 2.70 0.05", "P 2.59 -0.04 2.76", "P 2.62 -0.08 -2.73", "P -0.21 -2.70 2.66", "P -0.15 -2.78 -2.69", "P -0.15 2.69 2.78", "P 2.64 -2.85 0.03", "P 0.17 2.85 -2.81", "P -2.93 -0.04 2.76", "P -2.95 -2.80 0.01", "P -3.08 2.75 0.15", "P -3.27 -0.27 -2.77", "Ga 3.94 1.31 -1.35", "Ga 3.93 -1.42 1.39", "Ga 1.18 -1.40 4.07", "Ga -1.51 -1.35 -3.99"], "highest_saddle": ["Si 0.00 0.00 0.00", "P 0.56 2.14 0.28", "P -2.15 -0.56 0.28", "P 0.55 -0.56 -2.27", "Ga -0.84 0.84 2.17", "Ga 2.22 0.89 -1.12", "Ga -0.89 -2.22 -1.11", "Ga 1.64 -1.64 1.49", "P 0.59 -0.59 3.33", "P 3.39 -0.53 0.35", "P 0.53 -3.39 0.35", "Ga -0.81 3.54 -1.03", "Ga -3.55 0.81 -1.03", "Ga -0.78 0.78 -3.69", "P -2.16 2.16 -2.36", "Ga 1.94 3.47 1.78", "Ga -3.47 -1.94 1.78"]}, "warnings_in_any_run_including_those_set_aside": {"cutoff_below_recommended": "The cutoff of 420 eV is below the recommended 500 eV.", "lost_moment": "An atom or the cell lost its initial magnetic moment.", "barrier_in_doubt": "The path is highest at an end point, so it has no barrier, to the accuracy of force_tolerance.", "neb_end_point": "The last end point is at least 0.055 eV higher than another geometry on the same side of the energy maximum, so the barrier from this end point is underestimated."}, "run_times": ["a first look at one charge, with several r²SCAN relaxations side by side, in our DFT code (65 atoms): 909 s on 16 vCPUs (AMD EPYC).", "a stretch of the search, which is many r²SCAN relaxations and elastic bands, in our DFT code, 11 runs (65 to 217 atoms): 480 to 6,709 s each on 16 vCPUs (AMD EPYC).", "r²SCAN single point, in our DFT code, 2 runs (65 atoms): 43 to 53 s each on 16 vCPUs (AMD EPYC).", "r²SCAN single point, at the higher cutoff and on the finer mesh, in our DFT code, 7 runs (217 atoms): 244 to 312 s each on 16 vCPUs (AMD EPYC).", "relaxations in r²SCAN and then in HSE06, in our DFT code (65 atoms): 204 s on 16 vCPUs (AMD EPYC).", "elastic bands in r²SCAN and then in HSE06, with their ends' relaxations, in our DFT code, 6 runs (65 atoms): 915 to 1,461 s each on 16 vCPUs (AMD EPYC).", "HSE06 single point, in our DFT code (65 atoms): 154 s on 16 vCPUs (AMD EPYC).", "r²SCAN single points that test a closed shell against spin-polarised states, in our DFT code (217 atoms): 675 s on 16 vCPUs (AMD EPYC).", "r²SCAN and HSE06 single points that test a closed shell against spin-polarised states, in our DFT code, 2 runs (65 atoms): 823 to 935 s each on 16 vCPUs (AMD EPYC)."]}